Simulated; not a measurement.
{"molecule": "C5F10O", "what": "The cross section and rate for the ionisation of perfluoro(3-methyl-2-butanone) by electrons, with its polarisability, in the gas", "formula": "C5F10O", "smiles": "FC(F)(F)C(=O)C(F)(C(F)(F)F)C(F)(F)F", "about": "Each species is calculated as one molecule in vacuum, in its lowest form found. Molecules are chosen to fill series, and some have never been made.", "series": ["The ions of perfluorinated carbonyl compounds, in the gas"], "method": {"structure": "The lowest form found of the neutral, a singlet, from starts that the learned potential OrbMol-v2 proposed. It was relaxed in ωB97X-D3(BJ), in PySCF.", "cross_section": "The binary-encounter-Bethe (BEB) model of Kim and Rudd (Phys. Rev. A 50, 3954), a formula with no fitted constant, on the binding and kinetic energies of Hartree–Fock orbitals from PySCF 2.15.1. Those are in def2-TZVP. The level with the largest share (99%) of the orbital that ωB97X-D3(BJ)'s ion lacks is moved to ωB97M-V's vertical ionisation energy, as is any that lies above that, and the others keep Hartree–Fock's energies, which are often too deep. The rates depend strongly on those levels, so they're rougher than the peak. It's the total over all the ions that a collision gives, but leaves out excitation followed by autoionisation. Orbitals of like energies are listed together.", "on_G₀W₀'s_levels": "The same sum, on ωB97X-D3(BJ)'s orbitals in that basis, with their binding energies from PySCF's G₀W₀ (density-fitted, by analytic continuation), and with no level moved. Each estimates a band of the photoelectron spectrum, without spin–orbit coupling, though beyond about 20 eV a real band often breaks up into satellites. Levels that DFT puts deeper than 40 eV only keep DFT's energies, and are marked so. A level's make-up is Löwdin's, in the free atoms' orbitals.", "dipole_and_polarisability": "ωB97M-V without its VV10 term, in PySCF, with all electrons in x2c-TZVPPall and diffuse functions. The polarisability is the electronic part alone, from the dipole in small static fields."}, "checks_against_measurements": ["On 13 measured peak cross sections of main-group molecules (etchants, CO2 and halides of Si, Ga, Ge and Sn), BEB on Hartree–Fock's levels is off by a mean of 1.54 Å² (20.6%), and it misses the limits that were set beforehand (20% in values, 50% in their differences, and 85% of those with the right sign). Its mean signed error is -9.8%, and its largest is 3.71 Å². Its differences between related molecules are 38% off, and 10 of the 11 that are clearly not zero have the right sign. On those 13, BEB on G₀W₀'s levels is off by 22.7%, and misses the limits too. On 7 more (alcohols, oxides of nitrogen and C2H2), which are too few to judge, the two are off by 12.5% and 20.6%, or 16.1% and 19.5% with a rough value for SiMe4.", "The rates, and the cross sections away from the peak, aren't checked.", "On 240 measured photoelectron bands up to 20 eV, of 50 small closed-shell molecules with no metal (matched in order), G₀W₀ is off by a mean of 0.24 eV (1.6%) and at most 1.0 eV, which passes the limit of 3% that was set beforehand. On 58 measured first bands of closed shells, many with heavy atoms, G₀W₀ is off by a mean of 0.15 eV (1.3%) and at most 0.5 eV, which passes the limit of 3% that was set beforehand. Radicals' aren't checked.", "On 16 measured polarisabilities (of hydrides, halides, three metallocenes and OsO4), ωB97M-V is off by a mean of 0.31 Å³ (3.6%), which passes the limit of 6% that was set beforehand, as do its trends. Its mean signed error is -2.2%, and its largest is 0.93 Å³. Its differences between related molecules are 11% off, and 23 of the 23 that are clearly not zero have the right sign."], "vertical_ionisation_energy_eV": {"ωB97M-V": 11.72, "PBE0-D3(BJ)": 11.5, "r²SCAN-D4": 11.12, "B2GP-PLYP-D3(BJ)": 11.94}, "Hartree–Fock_orbitals_[binding_eV,kinetic_eV,electrons]": [[13.8, 68.7, 2, "moved to the ionisation energy"], [15.8, 67.9, 2], [17.0, 61.2, 2], [17.7, 74.4, 2], [18.3, 77.4, 2], [18.9, 93.8, 10], [19.3, 90.3, 8], [19.5, 83.0, 2], [20.3, 85.3, 10], [20.6, 84.1, 4], [21.0, 77.9, 2], [22.2, 73.9, 2], [22.8, 71.5, 2], [23.5, 75.6, 8], [23.9, 74.2, 2], [24.2, 65.2, 4], [25.2, 66.9, 2], [26.6, 75.9, 2], [28.0, 75.4, 2], [28.9, 65.6, 2], [31.6, 57.3, 2], [40.7, 73.4, 2], [45.7, 104.2, 14], [48.2, 90.8, 6], [313.3, 436.3, 10], [561.9, 794.5, 2], [717.8, 1013.4, 20]], "BEB_cross_section_Å²": {"12 eV": 0.0148, "15 eV": 0.185, "20 eV": 0.842, "30 eV": 5.14, "50 eV": 11.3, "70 eV": 14.3, "100 eV": 16.0, "200 eV": 15.3, "500 eV": 10.4, "1000 eV": 6.73}, "its_peak": {"eV": 126, "Å²": 16.3}, "BEB_rate_coefficient_for_Maxwellian_electrons_m³_per_s": {"kT = 2 eV": {"value": 3.1e-17, "with_the_methods'_highest_and_lowest_ionisation_energies": [2.8e-17, 4.1e-17]}, "kT = 3 eV": {"value": 4.3e-16, "with_the_methods'_highest_and_lowest_ionisation_energies": [4.1e-16, 5e-16]}, "kT = 5 eV": {"value": 5.3e-15, "with_the_methods'_highest_and_lowest_ionisation_energies": [5.1e-15, 5.6e-15]}, "kT = 10 eV": {"value": 5.1e-14, "with_the_methods'_highest_and_lowest_ionisation_energies": [5e-14, 5.2e-14]}}, "on_G₀W₀'s_levels": {"G₀W₀_levels_[binding_eV,kinetic_eV,electrons,make-up]": [[12.1, 72.0, 2, "57% O 2p"], [14.2, 80.2, 2, "62% F 2p, 26% C 2p"], [15.5, 79.7, 2, "63% F 2p"], [16.1, 90.4, 10, "86% F 2p"], [16.5, 91.6, 6, "93% F 2p"], [16.9, 77.3, 2, "68% F 2p"], [17.0, 89.0, 6, "93% F 2p"], [17.6, 86.3, 6, "98% F 2p"], [17.9, 83.5, 8, "94% F 2p"], [18.3, 74.8, 2, "40% F 2p, 39% O 2p"], [19.9, 74.6, 2, "61% F 2p, 21% C 2p"], [20.3, 70.8, 2, "66% F 2p, 27% C 2p"], [21.2, 77.1, 8, "73% F 2p"], [21.6, 75.5, 2, "70% F 2p"], [21.7, 64.6, 4, "55% F 2p, 34% C 2p"], [22.6, 69.1, 2, "53% F 2p, 27% C 2p"], [23.8, 78.9, 2, "54% F 2p"], [24.9, 77.4, 2, "43% F 2p, 20% F 2s"], [25.5, 65.9, 2, "30% C 2p, 25% C 2s"], [27.6, 59.4, 2, "37% C 2s, 32% C 2p"], [34.8, 74.3, 2, "53% O 2s"], [39.3, 104.4, 14, "80% F 2s"], [40.6, 89.0, 6, "67% F 2s, 21% C 2s", "DFT's"], [286.5, 435.8, 10, "100% C 1s", "DFT's"], [525.1, 793.8, 2, "100% O 1s", "DFT's"], [675.8, 1012.8, 20, "100% F 1s", "DFT's"]], "BEB_cross_section_Å²": {"15 eV": 0.173, "20 eV": 1.9, "30 eV": 7.58, "50 eV": 14.6, "70 eV": 17.8, "100 eV": 19.4, "200 eV": 18.2, "500 eV": 12.2, "1000 eV": 7.79}, "its_peak": {"eV": 118, "Å²": 19.6}, "BEB_rate_coefficient_for_Maxwellian_electrons_m³_per_s": {"kT = 2 eV": 4.2e-17, "kT = 3 eV": 6.9e-16, "kT = 5 eV": 8.3e-15, "kT = 10 eV": 7.2e-14}, "agreement": "Its first level, at 12.08 eV, is 3% above ωB97M-V's vertical ionisation energy. Its peak is 21% above that on Hartree–Fock's levels, and its rate at kT = 3 eV is 61% above theirs."}, "in_ωB97M-V": {"dipole_moment_D": 0.45, "mean_polarisability_Å³": 10.7}, "atoms_in_ωB97X-D3(BJ)_Å": "F 0.000 0.000 0.000; C 0.108 0.680 -1.150; F 0.747 1.834 -0.917; F 0.822 -0.041 -2.008; C -1.307 0.958 -1.747; O -1.616 0.541 -2.822; C -2.291 1.794 -0.888; F -1.709 2.150 0.298; C -3.534 0.926 -0.530; F -4.256 0.626 -1.608; F -3.105 -0.216 0.030; F -4.309 1.562 0.349; C -2.638 3.119 -1.630; F -3.390 3.903 -0.857; F -1.492 3.762 -1.902; F -3.280 2.893 -2.775", "run_times": ["ωB97X-D3(BJ) relaxations of a neutral species, with its vibrations, and its single points in four functionals and with spin–orbit coupling, and its ions at that structure, its Hartree–Fock orbitals and its dipole in small fields, in PySCF (16 atoms): 1,127 s on 16 vCPUs (AMD EPYC).", "ωB97X-D3(BJ) single points of a neutral and its cation, with the neutral's Hartree–Fock orbitals and G0W0 levels, in PySCF (16 atoms): 268 s on 16 vCPUs (AMD EPYC)."]}